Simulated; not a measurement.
{"formula": "LiDyO2", "space_group": "Pnma", "property": "elastic stiffness", "method": {"name": "r²SCAN, from the stresses under strains of about 1% with the atoms relaxed, at 0 K", "program": "our DFT code", "known_error": "In our tests of r²SCAN on semiconductors and insulators without moments, the bulk modulus was typically 6% from the measured one (167 crystals), and the shear modulus 4%, mostly too high (57)."}, "notes": ["The constants are the independent ones, in Voigt's notation, with x along a and y in the plane of a and b.", "The first three moduli are a polycrystal's, as Hill's means of Reuss's and Voigt's bounds, and they give the sound speeds and the Debye temperature. The hydrostatic bulk modulus is a single crystal's, in the limit of zero pressure. The minimum conductivity is Cahill's estimate of what vibrations alone would carry in the same solid fully disordered, at high temperature, and isn't the crystal's.", "An elastically stable crystal can still have unstable vibrations.", "With 4f held in the core, any softening from those electrons' order or their response to a strain is left out. In our tests on 19 such crystals of trivalent lanthanides, eight of them elements, the bulk modulus was typically 4% from the measured one.", "The remaining notes are on the crystal's structure and ground state.", "Dy is calculated as trivalent, with its 4f electrons held in the core, so their moment and levels are left out. Its PAW file is pslibrary's, regenerated with an added f projector that was set by agreement with VASP.", "The gap in r²SCAN is usually too narrow, but the 4f levels that are left out, above all Pr's and Tb's, can really lie inside a wide gap, and make the real one narrower still."], "caution": "The crystal's structure or ground state is in some doubt; see the notes after the results.", "structure": {"cell": {"a": 11.147, "b": 3.366, "c": 5.266}, "sites": [["Li", "4c", 0.0665, 0.25, 0.0962], ["Dy", "4c", 0.3597, 0.25, 0.0457], ["O", "4c", 0.0266, 0.25, 0.7421], ["O", "4c", 0.2049, 0.25, 0.3056]], "relaxed_in": "r²SCAN", "starting_structure": "a calculated one from the Materials Project"}, "values": {"bulk_modulus_GPa": 130, "shear_modulus_GPa": 65.3, "young_modulus_GPa": 168, "poisson_ratio": 0.28, "elastically_stable": true, "elastic_constants_GPa": {"C11": 233, "C12": 74.4, "C13": 95.3, "C22": 248, "C23": 70.8, "C33": 208, "C44": 55.3, "C55": 78.3, "C66": 50.5}, "density_g_per_cm3": 6.77, "hydrostatic_bulk_modulus_GPa": 130, "bulk_modulus_bounds_GPa": [130, 130], "shear_modulus_bounds_GPa": [64.0, 66.7], "universal_anisotropy_index": 0.22, "bulk_over_shear_modulus": 1.99, "young_moduli_along_x_y_z_GPa": [182, 215, 162], "linear_compressibilities_along_x_y_z_per_TPa": [2.3, 2.52, 2.9], "longitudinal_sound_speed_km_per_s": 5.66, "transverse_sound_speed_km_per_s": 3.11, "mean_sound_speed_km_per_s": 3.46, "debye_temperature_K": 446, "minimum_lattice_thermal_conductivity_W_per_m_K": 1.2}, "ground_state": {"method": "r²SCAN", "program": "our DFT code", "energy_above_hull_meV_per_atom": 0, "magnetic_order_without_4f_moments": "none"}, "notes_on_the_results": {"notes": ["The remaining notes are on the crystal's structure and ground state.", "Learned potentials relaxed some other structures of this formula and put them higher, and DFT didn't calculate them, so one may still be lower."]}, "run_times": {"this_property": ["Our DFT code, r²SCAN relaxation in a fixed cell for the elastic constants, 7 runs (16 atoms, 96 k-points): from 8 s (2 steps) to 16 s (5 steps) on 16 vCPUs (AMD EPYC), summing to 88 s."]}}